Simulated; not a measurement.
{"formula": "RhIn8Bi2", "space_group": "Cm", "property": "plasma frequency and Fermi velocity", "method": {"name": "r²SCAN", "program": "The DFT code and BoltzTraP2 26.3.1", "known_error": "In our tests on 28 metals, its plasma frequencies missed the measured ones by 13% in the median and were mostly too high, most of all in the magnets Fe and FeSn, at 1.7 and 2.6 times the measured."}, "notes": ["BoltzTraP2 interpolated the bands from 1564 irreducible k-points. The sums over the Fermi surface are at 300 K, without spin–orbit coupling. The plasma frequency is Drude's, unscreened. All electrons are taken to have one mean free path λ, which isn't calculated. Correlations that make electrons heavier are left out."], "structure": {"cell": {"a": 18.221, "b": 4.206, "c": 8.612, "beta": 118.77}, "sites": [["Rh", "2a", 0, 0, 0], ["In", "2a", 0.0304, 0, 0.3509], ["In", "2a", 0.1269, 0, 0.9111], ["In", "2a", 0.2508, 0, 0.4543], ["In", "2a", 0.4098, 0, 0.3935], ["In", "2a", 0.4045, 0, 0.0444], ["In", "2a", 0.4754, 0, 0.7691], ["In", "2a", 0.6086, 0, 0.1942], ["In", "2a", 0.8295, 0, 0.7567], ["Bi", "2a", 0.6402, 0, 0.6493], ["Bi", "2a", 0.7691, 0, 0.1544]], "relaxed_in": "r²SCAN", "starting_structure": "a calculated one from the Alexandria database"}, "values": {"plasma_frequency_eV": 4.2, "rms_fermi_velocity_1e5_m_per_s": 6.3, "resistivity_times_mean_free_path_1e-16_ohm_m2": 19.3, "lowest_plasma_frequency_eV": 3.27, "highest_plasma_frequency_eV": 5.05, "resistivity_times_mean_free_path_along_best_axis_1e-16_ohm_m2": 14.7, "resistivity_times_mean_free_path_along_worst_axis_1e-16_ohm_m2": 27.8}, "ground_state": {"method": "r²SCAN", "program": "dft", "energy_above_hull_meV_per_atom": 92, "magnetic_order": "none"}, "notes_on_the_results": {"notes": ["The plasma frequency is 5.05 eV along b, 4.08 at 20° from the normal to the ab plane and 3.27 at 2° from [10−1], with a root mean square of 4.20. On their own k-mesh, these sums have 0.45 states per eV and atom at the Fermi level.", "The resistivity times λ is 14.7 × 10⁻¹⁶ Ω m² along b, 19.3 at 30° from the normal to the ab plane and 27.8 at 11° from [10−1], with a harmonic mean of 19.3."]}, "run_times": {"this_property": ["r²SCAN single point with band energies, 7 runs (11 atoms, 160 k-points): from 18 s (bands at 85 k-points) to 1.7 min (bands at 1,564 k-points) on 16 vCPUs, summing to 6.6 min.", "BoltzTraP2, band interpolation and Boltzmann transport, 4 runs (11 atoms, 7 bands): from 5 s (85 irreducible k-points) to 14 s (1,564 irreducible k-points) on 4 vCPUs (AMD EPYC), summing to 31 s.", "Together these used 1.8 vCPU-hours."]}}